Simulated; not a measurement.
{"formula": "Cr6C2N", "space_group": "P-31m", "property": "altermagnetism and spin splitting", "method": {"name": "r²SCAN", "program": "dft", "known_error": "Its classing of a given order agreed with a second analysis for all 137 antiferromagnets in our tests, so it is as sure as the calculated order and structure."}, "notes": ["The remaining notes are on the crystal's structure and ground state.", "r²SCAN can give a metal moments that are too large, or that the real one lacks, and can choose the wrong order.", "r²SCAN puts the magnetic metals Cr, Fe and Co too low in energy beside many of their compounds, so this crystal's energy above the hull may be too high."], "caution": "The crystal's structure or ground state is in some doubt; see the notes after the results.", "structure": {"cell": {"a": 4.893, "c": 4.455}, "sites": [["Cr", "6k", 0.3358, 0, 0.2548], ["C", "2c", "1/3", "2/3", 0], ["N", "1b", 0, 0, 0.5]], "relaxed_in": "r²SCAN", "starting_structure": "a calculated one, made by putting other elements into a structure from the Materials Project or the Crystallography Open Database and relaxing it with the learned potential PET-OMat"}, "values": {"is_altermagnet": false, "largest_spin_moment_within_a_sphere_μB": 1.67}, "ground_state": {"method": "r²SCAN", "program": "dft", "energy_above_hull_meV_per_atom": 76, "magnetic_order": "antiferromagnetic"}, "notes_on_the_results": {"notes": ["In the calculated order, spins are opposed in 2/3 of the Cr–Cr pairs at 2.71 Å and in 2/3 at 2.73 Å. The real crystal's pattern can be another.", "It isn't an altermagnet, since a translation takes one spin's atoms to the other's, which makes the two spins' bands the same at every k-point. None of the orders that were searched is one.", "The remaining notes are on the crystal's structure and ground state.", "In its magnetic order, a distortion strains the crystal by up to 1.1% and shifts atoms by up to 0.09 Å, which is averaged out in the structure that is given."]}}